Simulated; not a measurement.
{"formula": "KYCu2O4", "space_group": "P4/mmm", "property": "phonon spectrum", "method": {"name": "harmonic phonons by finite displacements in r²SCAN", "program": "The DFT code for the forces and phonopy 4.13 for the interpolation, with our own scripts for the force constants and sums", "known_error": "In our tests of r²SCAN on magnetic insulators, mostly with a U, the highest optical frequency at Γ, without any longitudinal shift, was typically 1% from the measured one and at worst 35% (17 crystals), and the entropy, which lacks the spins' part, up to 22% too low (4)."}, "notes": ["The force constants are from frozen waves at 6 distinct wavevectors, on a superlattice that is at least 7 Å across.", "On a superlattice under 10 Å across the displacements may be off by 5% or more, since it has few of the long waves on which they rest.", "The sums over the modes are given whether or not the crystal survives to each temperature, and leave out anharmonicity, thermal expansion and the spins' part.", "An instability between the calculated wavevectors could be missed, as could a weak one to a uniform strain.", "The Debye temperature is that of a Debye spectrum with the same mean frequency, and can lie far from the usual one, which rests on the sound waves.", "The dispersion's lines are in the reciprocal axes of the conventional cell, and run from Γ up to the wave that doubles the primitive cell. A point with * is interpolated, which is least sure for the lowest branches, and can make a real mode imaginary. On a superlattice under 10 Å across, a low mode with * can be off by half or more, as one was in our test of HfVGe. Without the LO–TO splitting, its longitudinal modes may be too low at ζ = 0, and any interpolated point is less sure.", "The remaining notes are on the crystal's structure and ground state.", "r²SCAN binds monovalent Cu in oxides too weakly against divalent Cu and the metal, by about 0.1 eV for each Cu atom in our test against measurement. So it makes Cu₂O unstable against CuO and Cu, though the real one is stable.", "r²SCAN can choose the wrong magnetic order, or give one to a crystal that really has none."], "caution": "Some of these results are doubtful; see the notes after them.", "values": {"has_imaginary_modes": false, "highest_frequency_cm-1": 589, "optical_frequencies_at_gamma_cm-1": [123, 123, 123, 123, 133, 166, 179, 190, 190, 210, 331, 335, 348, 348, 376, 376, 424, 570, 570, 580, 580], "frequencies_at_zone_boundary_cm-1": {"Z": [44, 44, 73, 90, 90, 131, 146, 146, 187, 187, 190, 195, 196, 330, 349, 349, 375, 375, 405, 416, 570, 570, 580, 580], "X": [86, 109, 115, 137, 145, 169, 172, 182, 189, 209, 220, 270, 279, 282, 330, 340, 365, 365, 369, 452, 505, 526, 547, 563], "R": [115, 115, 117, 135, 145, 164, 167, 182, 189, 219, 229, 277, 279, 280, 331, 336, 350, 364, 386, 444, 508, 523, 547, 563], "M": [126, 142, 142, 154, 164, 170, 170, 173, 190, 211, 211, 237, 297, 297, 311, 311, 323, 323, 409, 425, 426, 511, 572, 589], "A": [142, 142, 155, 156, 168, 169, 169, 170, 170, 217, 217, 236, 300, 300, 308, 308, 321, 321, 409, 426, 435, 504, 573, 588]}, "dispersion_cm-1": {"(ζ, 0, 0)": {"ζ = 0": [0, 0, 0, 123, 123, 123, 123, 133, 166, 179, 190, 190, 210, 331, 335, 348, 348, 376, 376, 424, 570, 570, 580, 580], "ζ = 1/8*": [27, 52, 79, 116, 123, 133, 143, 145, 164, 181, 190, 203, 211, 323, 334, 345, 365, 375, 375, 417, 563, 567, 574, 578], "ζ = 1/4*": [54, 95, 111, 124, 140, 155, 157, 170, 172, 186, 189, 229, 233, 303, 333, 340, 371, 373, 396, 406, 542, 557, 559, 572], "ζ = 3/8*": [76, 109, 114, 136, 145, 163, 173, 174, 189, 202, 205, 261, 264, 283, 333, 335, 366, 370, 377, 438, 518, 536, 550, 566], "ζ = 1/2": [86, 109, 115, 137, 145, 169, 172, 182, 189, 209, 220, 270, 279, 282, 330, 340, 365, 365, 369, 452, 505, 526, 547, 563]}, "(ζ, ζ, 0)": {"ζ = 0": [0, 0, 0, 123, 123, 123, 123, 133, 166, 179, 190, 190, 210, 331, 335, 348, 348, 376, 376, 424, 570, 570, 580, 580], "ζ = 1/8*": [40, 55, 111, 118, 127, 146, 152, 154, 164, 184, 196, 209, 213, 316, 331, 344, 358, 379, 387, 410, 550, 562, 569, 581], "ζ = 1/4*": [83, 103, 114, 138, 154, 159, 180, 185, 192, 195, 240, 241, 248, 284, 308, 318, 330, 374, 406, 444, 500, 514, 567, 584], "ζ = 3/8*": [116, 133, 134, 155, 158, 161, 181, 186, 192, 210, 236, 258, 277, 286, 301, 308, 317, 332, 421, 441, 457, 494, 570, 587], "ζ = 1/2": [126, 142, 142, 154, 164, 170, 170, 173, 190, 211, 211, 237, 297, 297, 311, 311, 323, 323, 409, 425, 426, 511, 572, 589]}, "(0, 0, ζ)": {"ζ = 0": [0, 0, 0, 123, 123, 123, 123, 133, 166, 179, 190, 190, 210, 331, 335, 348, 348, 376, 376, 424, 570, 570, 580, 580], "ζ = 1/8*": [15, 15, 29, 113, 113, 132, 132, 133, 169, 181, 190, 190, 209, 335, 339, 348, 348, 376, 376, 426, 570, 570, 580, 580], "ζ = 1/4*": [28, 28, 52, 103, 103, 132, 139, 139, 176, 187, 189, 189, 206, 333, 348, 348, 360, 376, 376, 428, 570, 570, 580, 580], "ζ = 3/8*": [39, 39, 68, 94, 94, 131, 144, 144, 184, 188, 188, 192, 201, 331, 349, 349, 375, 375, 386, 425, 570, 570, 580, 580], "ζ = 1/2": [44, 44, 73, 90, 90, 131, 146, 146, 187, 187, 190, 195, 196, 330, 349, 349, 375, 375, 405, 416, 570, 570, 580, 580]}}, "density_of_states": {"bin_width_cm-1": 40, "percent_of_modes": [0, 2, 7, 14, 16, 8, 8, 7, 10, 5, 5, 3, 4, 4, 8]}, "mean_frequency_cm-1": 286, "mean_frequency_by_element_cm-1": {"K": 145, "Y": 173, "Cu": 223, "O": 381}, "debye_temperature_of_the_mean_frequency_K": 549, "widest_gap_cm-1": 0, "zero_point_energy_meV_per_atom": 53.2, "vibrational_free_energy_meV_per_atom": {"50 K": 53, "100 K": 51, "200 K": 41, "298 K": 21, "600 K": -77, "1000 K": -264}, "vibrational_entropy_J_per_K_mol_atoms": {"50 K": 1.2, "100 K": 5.5, "200 K": 15.0, "298 K": 22.8, "600 K": 38.5, "1000 K": 50.9}, "isochoric_heat_capacity_J_per_K_mol_atoms": {"50 K": 3.2, "100 K": 9.8, "200 K": 17.5, "298 K": 20.9, "600 K": 23.8, "1000 K": 24.5}, "isochoric_specific_heat_at_298_K_J_per_g_K": 0.523, "mean_on_site_force_constant_N_per_m": {"K": 52, "Y": 180, "Cu": 229, "O": 153}, "rms_displacement_along_one_axis_at_298_K_Å": {"K": 0.104, "Y": 0.07, "Cu": 0.07, "O": 0.084}, "rms_displacement_along_one_axis_at_0_K_Å": {"K": 0.056, "Y": 0.036, "Cu": 0.039, "O": 0.058}, "rms_displacement_by_axis_at_298_K_Å": {"K": {"c": 0.093, "perpendicular to c": 0.11}, "Y": {"c": 0.081, "perpendicular to c": 0.064}, "Cu": {"c": 0.088, "perpendicular to c": 0.06}, "O": {"c": 0.103, "perpendicular to c": 0.073}}}, "structure": {"cell": {"a": 3.846, "c": 7.036}, "sites": [["K", "1a", 0, 0, 0], ["Y", "1b", 0, 0, 0.5], ["Cu", "2h", 0.5, 0.5, 0.2795], ["O", "4i", 0, 0.5, 0.2978]], "relaxed_in": "r²SCAN", "starting_structure": "a calculated one from the Materials Project"}, "ground_state": {"method": "r²SCAN", "program": "dft", "energy_above_hull_meV_per_atom": 6, "magnetic_order": "antiferromagnetic"}, "notes_on_the_results": {"notes": ["With so small a gap the electrons are smeared by 0.15 eV, as a metal's are, which can put some of them across it.", "The band gap in r²SCAN is too small for Born charges, so the LO–TO splitting is left out near Γ, and the top of each band of modes may be too low. So may the highest frequency, and any gap between the bands may be too wide or not be real.", "The zone's boundary is listed only where a wave doubles the cell. The softest mode there has 43% of its kinetic energy on Cu, 37% on Y and 21% on O, and moves the atoms mostly perpendicular to c. Y moves furthest.", "The spectrum has no gap wider than 6 cm⁻¹.", "The forces are those of its calculated antiferromagnetic order at 0 K.", "The remaining notes are on the crystal's structure and ground state.", "Without a U, the gap in r²SCAN of a compound with moments on an open d shell can be several times too narrow."]}, "run_times": {"this_property": ["r²SCAN single point, 26 runs (spin-polarised): from 12 s (16 atoms, 512 k-points) to 5.9 min (32 atoms, 256 k-points) on 16 vCPUs, summing to 66 min.", "phonopy, phonon spectrum and thermal properties from given force constants (8 atoms): 2 s on 4 vCPUs (AMD EPYC).", "phonopy, phonon density of states from given force constants (8 atoms): 2 s on 4 vCPUs (AMD EPYC).", "phonopy, phonon dispersion from given force constants (8 atoms): 2 s on 4 vCPUs (AMD EPYC).", "Together these used 18 vCPU-hours."]}}